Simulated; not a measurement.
{"formula": "InSe", "space_group": "R3m", "property": "point defect", "of": {"defect": "O on Se's site", "site": ["Se", "3a", 0, 0, 0.4938]}, "method": {"name": "HSE06 supercell at one k-point, with the atoms relaxed from where r²SCAN+rVV10 left them after a search in PBEsol, and corrected for its size, with r²SCAN+rVV10's changes of energy in a larger supercell of 128 atoms", "program": "VASP 6.6.1, with our DFT code for the band gap and the permittivities, and pydefect 0.10.1 for the correction", "known_error": "This sort of defect wasn't checked systematically, but donors' levels deeper than 0.1 eV were 0.3 eV from measured ones on average, and anion vacancies' 0.5 eV; those tests had no larger supercell and no relaxation in the hybrid."}, "notes": ["An electron that might trap itself beside it wasn't sought. Only the nearest neighbours are listed, so longer bonds may be left out. An element's sites are numbered in the order in which the structure lists them."], "caution": "The crystal's structure or ground state is in some doubt; see the notes after the results.", "values": {"host_band_gap_eV": 1.15, "stable_charges": [0], "transition_levels": []}, "structure": {"cell": {"a": 4.019, "c": 25.252}, "sites": [["In", "3a", 0, 0, 0], ["In", "3a", 0, 0, 0.1103], ["Se", "3a", 0, 0, 0.2832], ["Se", "3a", 0, 0, 0.4938]], "relaxed_in": "r²SCAN+rVV10", "starting_structure": "a calculated one from the Materials Project"}, "ground_state": {"method": "r²SCAN+rVV10", "program": "our DFT code", "energy_above_hull_meV_per_atom": 0, "magnetic_order": "none"}, "notes_on_the_results": {"notes": ["Charges from +2 to −2 were calculated, in a supercell of 48 atoms whose images lie 11.9 Å apart. There, at one mean-value k-point, away from Γ, VASP relaxed 33 defect structures with PBEsol, and then, with r²SCAN+rVV10, the best at each charge that the defect held. A relaxation stops, often at its first step in the second functional, once it is predicted to gain under 4 meV more in the first or 8 meV in the second, and that gain is counted. One that runs out of steps may have up to 50 meV left. The size correction (after Kumagai and Oba) uses a static permittivity of 7.6 to 10.7 by axis. Each of two sites of Se had its own search through the charges. The numbers here are for the site Se2, on which the defect costs least in r²SCAN+rVV10, to within 0.1 eV, in mid-gap.", "VASP then relaxed the perfect cell and four of the defect's structures in HSE06, on the same lattice but without dispersion forces. The perfect cell's atoms moved by up to 0.03 Å, which gained 0.04 eV, and the defect's structures were given the same moves beforehand. The valence-band top is the perfect cell's highest level, moved by r²SCAN's step from its k-point to the true top, and the gap of 1.1 eV is HSE06's by our DFT code.", "With r²SCAN+rVV10, VASP also relaxed the states that are stable or nearly so in a larger supercell, of 128 atoms whose images lie 16.1 Å apart, and corrected them likewise. That changed their energies by −0.01 eV at 0. HSE06 wasn't run in that cell, and its energies at those charges are given the same changes.", "The defect is neutral at every Fermi level, with no level found in the gap. No positive state was found to be stable in the gap. No negative state was found to be stable in the gap.", "Counting from the valence-band top, the study from r²SCAN+rVV10's energies, in the same gap, has no level in the gap.", "At a charge of 0, it has 3 In at 2.16 Å, where Se had 3 In at 2.63 Å, and lies 0.8 Å off the site.", "The defect's own relaxation in HSE06 gained 0.02 eV at +2, 0.01 eV at 0, 0.01 eV at −1 and 0.01 eV at −2.", "The levels on the other site are only for information, and are from r²SCAN+rVV10's energies in the first supercell, counted from HSE06's valence-band top. On Se1 it costs as much in mid-gap, and has no level in the gap.", "The remaining notes are on the crystal's structure and ground state.", "At its size, the gap in r²SCAN+rVV10 is typically 20 to 40% too narrow, by our tests, and can be under half the real one."]}, "run_times": {"this_property": ["Our DFT code, r²SCAN single point, 2 runs (4 atoms): 4 s (100 k-points) and 9 s (392 k-points) on 4 vCPUs (AMD EPYC).", "Our DFT code, r²SCAN single point with band energies, 3 runs (4 atoms): from 7 s (196 k-points, bands at 4 k-points) to 11 s (242 k-points, bands at 150 k-points) on 4 vCPUs (AMD EPYC), summing to 26 s.", "Our DFT code, HSE06 single point (4 atoms, 196 k-points): 27 s on 16 vCPUs (AMD EPYC).", "Our DFT code, r²SCAN DFPT Γ-point phonons, permittivity and Born charges with their ground state (4 atoms, 242 k-points, further k-points of its own for the field's response): 24 s on 16 vCPUs (AMD EPYC).", "pydefect, finite-size charge corrections, 38 runs: 1 to 3 s each on 4 vCPUs, summing to 88 s.", "Its runs, timed or not, include those on the perfect crystal, and the semilocal search for the defect's structures."]}}